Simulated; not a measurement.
{"formula": "Ni4IrPd", "space_group": "P4/mmm", "property": "electric field gradients and quadrupole couplings", "method": {"name": "r²SCAN", "program": "our DFT code", "known_error": "These runs use our DFT code's usual PAW data, as the ground state did."}, "notes": ["The gradients are for atoms at rest. Vzz is the tensor's principal value of largest size. A coupling is the size of eQVzz/h, for the isotope's tabulated quadrupole moment Q (Stone, IAEA, INDC(NDS)-0833, 2021). A site's number counts its element's sites in the structure's order.", "Spin–orbit coupling is left out, which can move the gradients at and beside Ir. In our tests it moved some heavy elements' by next to nothing, and Bi's in Bi₂Se₃ by over half.", "The gradients are those of the magnetic state, whose order, uneven filling of the orbitals or slight distortion can give a site a gradient or an asymmetry that the structure's symmetry forbids. Where it makes a site's atoms differ, the largest is given. An NQR line leaves out the hyperfine field of that order, which would split it.", "The remaining notes are on the crystal's structure and ground state.", "r²SCAN can give a metal moments that are too large, or that the real one lacks, and can choose the wrong order."], "caution": "Some of these results are doubtful; see the notes after them.", "values": {"sites": {"Ni1": {"Vzz_1e21_V_per_m2": -0.77, "asymmetry": 0.0, "isotope": "61Ni", "quadrupole_coupling_size_MHz": 3.03, "highest_NQR_line_MHz": 1.51}, "Ni2": {"Vzz_1e21_V_per_m2": -0.09, "asymmetry": 0.0, "isotope": "61Ni", "quadrupole_coupling_size_MHz": 0.349, "highest_NQR_line_MHz": 0.175}, "Ir": {"Vzz_1e21_V_per_m2": 2.25, "asymmetry": 0.0, "Vzz_axis": "along c", "isotope": "191Ir", "quadrupole_coupling_size_MHz": 44.3, "highest_NQR_line_MHz": 22.2}, "Pd": {"Vzz_1e21_V_per_m2": 2.16, "asymmetry": 0.0, "isotope": "105Pd", "quadrupole_coupling_size_MHz": 34.4, "highest_NQR_line_MHz": 10.3}}}, "structure": {"cell": {"a": 2.616, "c": 10.575}, "sites": [["Ni", "2g", 0, 0, 0.3249], ["Ni", "2h", 0.5, 0.5, 0.1711], ["Ir", "1a", 0, 0, 0], ["Pd", "1d", 0.5, 0.5, 0.5]], "relaxed_in": "r²SCAN", "starting_structure": "a calculated one from the Alexandria database"}, "ground_state": {"method": "r²SCAN", "program": "our DFT code", "energy_above_hull_meV_per_atom": 69, "magnetic_order": "ferromagnetic"}, "notes_on_the_results": {"notes": ["By Löwdin's projections in our DFT code, Ir's d orbitals hold 8.01 electrons, and dxy + dx²−y² − (dxz + dyz)/2 − dz² is −0.13, with z along the axis of Vzz. These counts move charge from anions to cations, so they compare only between sites with like neighbours, and to about 0.03 electron. A positive imbalance makes Vzz more positive, but uneven p orbitals, which aren't counted, often outweigh it.", "The gradient at Pd is what is left of large parts that cancel. In our repeats of gradients over 0.3 × 10²¹ V/m² that passed our other checks, our DFT code's and VASP's sizes differed by over a quarter at 3 of 36 sites of Pd.", "The gradient at Ir is less sure than the known error says.", "The gradient at Ni1 and Ni2 is less sure than the known error says. In our repeats of gradients over 0.3 × 10²¹ V/m² that passed our other checks, our DFT code's and VASP's sizes differed by over a quarter at 17 of 48 sites of Ni, against 4% of the sites of most other elements.", "At Ni1, Ni2 and Pd, a coarser mesh of k-points may change the gradient by up to a quarter, or by 0.04 × 10²¹ V/m² where it is small."]}, "run_times": {"this_property": ["Our DFT code, r²SCAN single point with electric field gradients (6 atoms, 5,290 k-points, spin-polarised): 72 s on 16 vCPUs (Intel Xeon).", "Our DFT code, r²SCAN single point with electric field gradients on a coarser k-mesh as a check (6 atoms, 2,592 k-points, spin-polarised): 79 s on 4 vCPUs (Intel Xeon).", "Our DFT code, r²SCAN single point (6 atoms, 1,176 k-points, spin-polarised): 88 s on 4 vCPUs (AMD EPYC).", "Together these used 30 vCPU-minutes."]}}